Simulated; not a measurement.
{"formula": "Ba6Te3Se2S", "space_group": "C2/m", "property": "effective masses", "method": {"name": "r²SCAN+rVV10 without spin–orbit coupling or phonons, as the bare bands' conductivity masses, averaged over each edge's carriers at 300 K", "program": "The DFT code and BoltzTraP2 26.3.1", "known_error": "In our tests against HSE06 with spin–orbit coupling, r²SCAN's mean masses were 8% off for the electrons of 12 semiconductors and 13% off for the holes of nine, which were mostly too light."}, "notes": ["A carrier's mass is the harmonic mean over directions.", "The distance to the next band is the least at one k-point, among the states within 0.1 eV of the edge.", "Spin–orbit coupling on its heavy atoms can change the masses markedly.", "Coordinates of k are in the reciprocal axes of the conventional cell.", "The remaining notes are on the crystal's structure and ground state.", "The gap in r²SCAN+rVV10 is typically 20 to 30% too narrow, by our tests.", "With spin–orbit coupling a gap in r²SCAN+rVV10 is usually too narrow, so it needn't be nearer the real one than the gap without."], "values": {"electron_mass_mₑ": 0.41, "electron_masses_by_direction_mₑ": {"along b": 0.4, "at 27° from the normal to the ab plane": 0.41, "at 5° from [10−1]": 0.42}, "electron_density_of_states_mass_mₑ": 0.99, "effective_density_of_conduction_states_at_300_K_per_cm3": 2.5e+19, "conduction_bottom_at": "zone-boundary point k = (1, 0, 0)", "distance_to_the_next_conduction_band_eV": 0.45, "hole_mass_mₑ": 0.79, "hole_masses_by_direction_mₑ": {"along b": 0.69, "at 23° from [101]": 0.71, "at 18° from [10−1]": 1.1}, "hole_density_of_states_mass_mₑ": 1.3, "effective_density_of_valence_states_at_300_K_per_cm3": 3.8e+19, "valence_top_at": "Γ", "distance_to_the_next_valence_band_eV": 0.0}, "structure": {"cell": {"a": 20.895, "b": 4.782, "c": 9.597, "beta": 103.52}, "sites": [["Ba", "4i", 0.1607, 0, 0.5899], ["Ba", "4i", 0.1699, 0, 0.0751], ["Ba", "4i", 0.4974, 0, 0.2642], ["Te", "2a", 0, 0, 0], ["Te", "4i", 0.3324, 0, 0.6659], ["Se", "4i", 0.334, 0, 0.1678], ["S", "2c", 0, 0, 0.5]], "relaxed_in": "r²SCAN+rVV10", "starting_structure": "a calculated one from the Alexandria database"}, "ground_state": {"method": "r²SCAN+rVV10", "program": "dft", "energy_above_hull_meV_per_atom": 21, "magnetic_order": "none"}, "notes_on_the_results": {"notes": ["Two bands meet at the valence top, to within 5 meV."]}, "run_times": {"this_property": ["r²SCAN+rVV10 single point with band energies, 6 runs (12 atoms, 24 k-points): from 10 s (bands at 40 k-points) to 31 s (bands at 320 k-points) on 16 vCPUs (AMD EPYC), summing to 2.4 min.", "BoltzTraP2, band interpolation and Boltzmann transport (12 atoms, 9 bands, 792 irreducible k-points): 26 s on 4 vCPUs (Intel Xeon).", "Together these used 39 vCPU-minutes."]}}